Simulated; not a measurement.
{"material": "amorphous Ta₆₅N₃₅", "nominal_atomic_percent": {"N": 35, "Ta": 65}, "how_its_cells_were_made": "The learned potential PET-MAD-S 1.6 cooled 6 melts of about 100 atoms (starting temperature 4300 to 4500 K) at 97 to 300 K/ps, with its pressure corrected to DFT's, to 45% of their starting temperature, and then to 300 K in a few ps. VASP, in r²SCAN at one k-point, without spin, then relaxed each glass's atoms and volume at 0 K. Springs keep nitrogen atoms from pairing while a cell is hot, so a real melt might lose that nitrogen as gas. So fast a quench leaves more disorder than a real glass has, and the composition may really crystallise or unmix.", "cell": "Number 5 of 6. One cell's values scatter about the glass's.", "atoms_in_the_cell": {"N": 35, "Ta": 65}, "structure": {"method": "A learned potential's quench, relaxed in r²SCAN by VASP.", "cubic_cell_side_angstrom": 11.191, "positions_angstrom": {"N": [[0.53, 2.94, 7.53], [8.23, 7.94, 8.88], [4.99, 10.41, 2.98], [9.48, 1.91, 2.11], [9.95, 3.1, 9.46], [8.08, 10.64, 8.12], [5.68, 1.68, 1.76], [10.07, 8.99, 0.94], [6.82, 3.29, 0.05], [4.53, 2.72, 8.7], [2.19, 9.02, 6.47], [7.33, 10.42, 1.11], [1.47, 0.14, 10.04], [8.2, 3.62, 4.46], [7.33, 2.55, 8.2], [4.25, 3.54, 6.14], [4.52, 6.09, 7.33], [9.23, 9.51, 3.43], [9.64, 4.75, 6.54], [3.39, 5.29, 10.87], [1.17, 8.54, 10.99], [9.97, 7.16, 4.54], [2.13, 1.81, 2.7], [10.65, 7.45, 7.48], [5.48, 10.61, 6.79], [10.67, 6.33, 9.99], [1.65, 5.19, 7.41], [1.65, 5.47, 1.81], [6.65, 1.81, 5.49], [1.91, 0.64, 4.89], [0.52, 10.96, 2.59], [9.2, 0.36, 10.94], [11.1, 10.35, 6.61], [10.93, 4.6, 4.04], [1.02, 8.47, 3.94]], "Ta": [[0.85, 7.68, 9.11], [1.24, 3.66, 2.62], [2.71, 9.93, 11.13], [6.01, 3.91, 4.95], [1.95, 3.83, 10.96], [7.64, 1.53, 0.94], [0.27, 8.38, 5.87], [2.91, 8.04, 4.6], [1.25, 0.92, 0.89], [9.85, 10.7, 4.98], [7.49, 10.3, 10.18], [0.65, 1.22, 6.4], [5.23, 11.02, 0.81], [9.24, 7.65, 10.61], [6.7, 6.52, 9.49], [3.09, 5.84, 8.85], [8.65, 5.59, 4.77], [8.08, 3.96, 9.74], [3.29, 10.89, 6.13], [9.68, 10.92, 1.86], [0.24, 4.63, 8.95], [8.75, 6.41, 7.48], [6.33, 6.82, 3.29], [4.75, 8.39, 10.25], [9.3, 7.67, 2.42], [5.13, 1.64, 6.93], [6.76, 8.9, 7.67], [4.99, 3.99, 10.52], [7.23, 10.14, 3.16], [7.51, 0.01, 6.19], [8.31, 8.4, 5.16], [8.32, 3.12, 6.54], [8.29, 1.68, 3.89], [3.58, 5.43, 3.02], [10.82, 10.15, 10.49], [9.7, 9.34, 8.02], [9.5, 3.94, 2.7], [2.69, 3.16, 7.65], [4.77, 10.59, 8.85], [2.94, 11.07, 3.2], [5.69, 4.34, 7.85], [5.51, 1.12, 3.77], [0.85, 9.04, 1.96], [3.77, 8.1, 7.46], [6.87, 8.36, 0.91], [3.71, 2.29, 1.47], [10.38, 2.77, 0.34], [3.13, 5.39, 5.86], [2.32, 6.93, 0.46], [5.4, 9.34, 5.0], [0.06, 1.45, 3.68], [6.08, 6.69, 6.11], [1.46, 10.38, 8.1], [5.97, 3.74, 2.19], [10.92, 5.57, 0.71], [8.89, 1.2, 9.04], [4.98, 6.28, 0.75], [4.27, 8.64, 2.16], [3.06, 2.46, 4.69], [7.8, 5.53, 0.89], [6.16, 1.66, 9.67], [0.47, 4.19, 5.87], [0.47, 6.43, 3.48], [0.5, 1.8, 9.23], [3.26, 1.49, 9.9]]}}, "density": {"method": "The volume that VASP's r²SCAN gave after the learned potential's quench.", "known_error": "Against 31 measured amorphous metals it was 3% high on average, and its root-mean-square error in a change was 9%.", "g_per_cm3": 14.5}, "resistivity": {"method": "Calculated by the Kubo–Greenwood formula, in r²SCAN without spin, by our plane-wave PAW DFT code, at 500 eV on a shifted 3×3×3 mesh. The formula's delta function is broadened to a half-width of 0.1 eV at 1/e of its height. The conductivity is averaged over the axes. The structure is VASP's relaxed one, with no thermal motion, so the temperature enters only by the Fermi function. Spin–orbit coupling, localisation beyond the cell, and a real sample's impurities, voids and surfaces are left out.", "known_error": "It narrowly missed our bar on 93 measured amorphous metals with under 40% of Mn, Fe and Co. It was about 10% low on average, and the root-mean-square error of the logarithm was 26% (32% among films), against 53% for one constant. By a split made afterwards, the 71 that are based on transition metals give 21% against 28%, with 83% of clearly different pairs in the right order, where our bar is 85%. All ten that measure over 300 µΩ cm came out at 0.4 to 0.7 of that. Only one of the 93 held nitrogen, and none was a boride or phosphide of an early transition metal.", "at_300_k_microohm_cm": 250.0, "at_other_broadenings_microohm_cm": {"0.05 eV": 232.0, "0.2 eV": 242.0, "0.4 eV": 215.0}, "notes_on_the_results": {"cautions": ["The ten checked alloys that were calculated at over 200 µΩ cm came out at 0.5 to 1.4 of their measured values, and mostly too low."]}}, "density_of_states": {"method": "Our sums over the same levels, in r²SCAN without spin, by our plane-wave PAW DFT code, each broadened by exp(−x²/s²) with s = 0.15 eV, and counting both spins.", "known_error": "It wasn't checked against measurements. A measured Sommerfeld coefficient is larger than the bare one, by the electrons' coupling to vibrations and spins.", "at_the_fermi_level_per_ev_and_atom": 0.42}, "run_times": ["r²SCAN ground state and Kubo–Greenwood sums in our DFT code (100 atoms): 193 s on 16 vCPUs (AMD EPYC)."]}